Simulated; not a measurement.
{"formula": "K2MnGeBr6", "space_group": "R-3", "property": "band gap", "method": {"name": "HSE06, without phonons or spin–orbit coupling", "program": "dft", "known_error": "We have no test on such magnets, and in our tests on 44 magnetic insulators of 3d metals HSE06 missed the measured gap by 0.7 eV on average."}, "notes": ["Whether the gap is direct is judged in the zone of the magnetic cell, which is twice as large as the crystal's primitive cell and folds its bands.", "Excitations within a partly filled d shell can absorb light far below this gap.", "The remaining notes are on the crystal's structure and ground state.", "r²SCAN+U+rVV10 can choose the wrong magnetic order, or give one to a crystal that really has none."], "structure": {"cell": {"a": 7.621, "c": 18.052}, "sites": [["K", "6c", 0, 0, 0.2462], ["Mn", "3a", 0, 0, 0], ["Ge", "3b", 0, 0, 0.5], ["Br", "18f", 0.008, 0.4299, 0.7493]], "relaxed_in": "r²SCAN+U+rVV10 (U = 1.7 eV on Mn)", "starting_structure": "a calculated one from the Alexandria database"}, "values": {"band_gap_eV": 3.17, "gap_type": "indirect", "least_direct_gap_eV": 3.24, "sizes_of_the_largest_moments_within_atomic_spheres_μB": {"Mn": 4.53}}, "ground_state": {"method": "r²SCAN+U+rVV10", "program": "dft", "energy_above_hull_meV_per_atom": 42, "band_gap_eV": 2.68, "magnetic_order": "antiferromagnetic"}, "run_times": {"this_property": ["HSE06 single point with band energies (20 atoms, 18 k-points, bands at 7 k-points, spin-polarised): 51 s on 32 vCPUs (Intel Xeon).", "PBEsol+U single point (20 atoms, 4 k-points, spin-polarised): 6 s on 4 vCPUs (Intel Xeon).", "HSE06 single point (20 atoms, 18 k-points, spin-polarised): 21 s on 32 vCPUs (Intel Xeon).", "Together these used 39 vCPU-minutes."]}}